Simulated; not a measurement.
{"formula": "AuSc4Se2S", "space_group": "P2/m", "property": "Bader charges", "method": {"name": "r²SCAN, with Bader's analysis of the density", "program": "our DFT code", "known_error": "In our tests on over 100 crystals, our DFT code's and VASP's mean charges of an element differed by 0.01 e in the median, and by about 0.3 e at most, in perchlorates, where our DFT code's match a calculation with all the electrons."}, "notes": ["A Bader charge is not an oxidation state: in a salt it's usually smaller, and in an alloy it also counts how the atoms share the space.", "Our own script averages the atoms' charges, and gives any maximum of the density on a bond between two like atoms of a non-metal or metalloid to those atoms.", "Electrons between the atoms, as in an electride, count as an atom's unless the density has a maximum there.", "The values leave out spin–orbit coupling."], "values": {"mean_charges_e": {"Au": -2.0, "Sc": 1.64, "Se": -1.48, "S": -1.59}, "mean_basin_volumes_Å3": {"Au": 31.8, "Sc": 11.2, "Se": 29.3, "S": 26.2}}, "structure": {"cell": {"a": 6.685, "b": 3.762, "c": 6.767, "beta": 108.55}, "sites": [["Au", "1a", 0, 0, 0], ["Sc", "2m", 0.2364, 0, 0.741], ["Sc", "2n", 0.2421, 0.5, 0.2522], ["Se", "1e", 0.5, 0.5, 0], ["Se", "1g", 0.5, 0, 0.5], ["S", "1f", 0, 0.5, 0.5]], "relaxed_in": "r²SCAN", "starting_structure": "a calculated one from the Alexandria database"}, "ground_state": {"method": "r²SCAN", "program": "our DFT code", "energy_above_hull_meV_per_atom": 77, "magnetic_order": "none"}, "run_times": {"this_property": ["Our DFT code, r²SCAN single point with Bader charges (8 atoms, 560 k-points): 20 s on 16 vCPUs (Intel Xeon)."]}}